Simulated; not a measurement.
{"formula": "DyAsS", "space_group": "Pnma", "property": "Seebeck coefficient against doping and temperature", "of": {"carriers": "holes"}, "method": {"name": "Boltzmann equation at a constant relaxation time, on r²SCAN's bands with spin–orbit coupling", "program": "VASP 6.6.1 and BoltzTraP2 26.3.1", "known_error": "In our tests on six undoped semimetals at 300 K, it had the wrong sign in four, and missed the measured coefficients by 9 to 177 μV/K. In later tests with our DFT code on ScAs and WSi₂, whose bands overlap by over 1 eV, it had the right signs, and missed their small coefficients by up to 7 μV/K. In our tests on 18 doped crystals with gaps under 1 eV in r²SCAN, it missed 76 measured coefficients by 24 μV/K in the median, and nine in ten by under 100."}, "notes": ["The bands are VASP's, with its own PAW files, since our DFT code can't give spin–orbit coupling with the PAW files that we made to hold 4f in the core. So their gap without the coupling can differ from the ground state's.", "BoltzTraP2 interpolated the bands from 632 k-points that symmetry leaves distinct, and misses further points near the edges by about 7 meV.", "Each mass is that of one parabolic band with as many holes and the same conductivity or Seebeck coefficient. Those are of the holes alone, and count the undoped crystal's own among them.", "While one sign of carrier conducts, the coefficient depends on how the relaxation time changes with energy, and not on its length. The second set of values has scattering in proportion to the density of states, which in doped crystals missed measurements by more, nearly always falling short, and sometimes had the wrong sign.", "Doping only moves the Fermi level in the static crystal's bands, which is crude at 10²¹ per cm³. Phonon drag and polarons are left out, and whether the crystal can be so doped or so heated isn't calculated.", "The remaining notes are on the crystal's structure and ground state.", "Dy is calculated as trivalent, with its 4f electrons held in the core, so their moment and levels are left out. Its PAW file is pslibrary's, regenerated with an added f projector that was set by agreement with VASP."], "caution": "Some of these results are doubtful; see the notes after them.", "values": {"net_doping_per_cm3": [1e+18, 1e+19, 1e+20, 1e+21], "seebeck_coefficient_microvolt_per_K": {"300 K": [-55, 119, 19, null], "600 K": [-69, -15, 66, null], "900 K": [-69, -47, 85, 94]}, "seebeck_coefficient_with_scattering_by_density_of_states_microvolt_per_K": {"300 K": [144, 153, -1, null], "600 K": [94, 102, 19, null], "900 K": [60, 64, 36, -73]}, "seebeck_coefficient_by_axis_microvolt_per_K": {"a": {"300 K": [194, 153, 27, null], "600 K": [98, 117, 104, null], "900 K": [84, 108, 201, 132]}, "b": {"300 K": [-105, 116, 16, null], "600 K": [-87, -31, 67, null], "900 K": [-78, -56, 82, 88]}, "c": {"300 K": [69, 125, 26, null], "600 K": [-19, 24, 61, null], "900 K": [-48, -25, 88, 104]}}, "conductivity_over_relaxation_time_1e18_per_ohm_m_s": {"300 K": [2.2, 3.4, 24, null], "600 K": [8.8, 8.8, 23, null], "900 K": [16, 16, 22, 90]}, "conductivity_over_relaxation_time_by_axis_1e18_per_ohm_m_s": {"a": {"300 K": [0.046, 0.12, 0.84, null], "600 K": [0.18, 0.22, 0.85, null], "900 K": [0.4, 0.43, 0.99, 12]}, "b": {"300 K": [4.7, 6.6, 54, null], "600 K": [20, 19, 51, null], "900 K": [37, 36, 49, 180]}, "c": {"300 K": [1.8, 3.6, 18, null], "600 K": [6.5, 6.8, 18, null], "900 K": [12, 12, 17, 73]}}, "undoped_seebeck_coefficient_microvolt_per_K": {"300 K": -92, "600 K": -75, "900 K": -72}, "undoped_seebeck_coefficient_with_scattering_by_density_of_states_microvolt_per_K": {"300 K": 127, "600 K": 92, "900 K": 60}, "undoped_seebeck_coefficient_by_axis_microvolt_per_K": {"a": {"300 K": 189, "600 K": 94, "900 K": 81}, "b": {"300 K": -140, "600 K": -92, "900 K": -80}, "c": {"300 K": 43, "600 K": -25, "900 K": -50}}, "undoped_conductivity_over_relaxation_time_1e18_per_ohm_m_s": {"300 K": 2.2, "600 K": 8.9, "900 K": 16}, "undoped_conductivity_over_relaxation_time_by_axis_1e18_per_ohm_m_s": {"a": {"300 K": 0.041, "600 K": 0.18, "900 K": 0.4}, "b": {"300 K": 4.8, "600 K": 20, "900 K": 37}, "c": {"300 K": 1.7, "600 K": 6.5, "900 K": 12}}, "undoped_carriers_of_each_sign_per_cm3": {"300 K": 3.2e+18, "600 K": 1.5e+19, "900 K": 3.2e+19}, "fermi_level_below_the_valence_band_top_eV": {"300 K": [-0.02, 0.02, 0.23, null], "600 K": [0.01, 0.03, 0.22, null], "900 K": [0.03, 0.05, 0.18, 0.49]}, "conductivity_mass_in_electron_masses": {"300 K": [0.092, 0.094, 0.12, null], "600 K": [0.098, 0.098, 0.12, null], "900 K": [0.12, 0.12, 0.14, 0.31]}, "seebeck_mass_in_electron_masses": {"300 K": [0.36, 0.35, 0.14, null], "600 K": [0.28, 0.27, 0.25, null], "900 K": [0.29, 0.29, 0.34, 1.1]}, "highest_power_factor_over_relaxation_time_1e10_W_per_m_K2_s": {"300 K": 23, "600 K": 56, "900 K": 79}, "doping_at_that_power_factor_per_cm3": {"300 K": 6e+20, "600 K": 8e+20, "900 K": 1e+21}, "seebeck_coefficient_at_that_power_factor_microvolt_per_K": {"300 K": 56, "600 K": 81, "900 K": 94}, "with_a_coefficient_of_at_least_100_microvolt_per_K": {"highest_power_factor_over_relaxation_time_1e10_W_per_m_K2_s": {"300 K": 7.6, "900 K": 76}, "doping_at_that_power_factor_per_cm3": {"300 K": 2e+19, "900 K": 8e+20}, "seebeck_coefficient_at_that_power_factor_microvolt_per_K": {"300 K": 111, "900 K": 100}}, "gap_of_these_bands_eV": 0.08}, "structure": {"cell": {"a": 16.946, "b": 3.811, "c": 3.84}, "sites": [["Dy", "4c", 0.1456, 0.25, 0.2347], ["As", "4c", 0.0014, 0.25, 0.7165], ["S", "4c", 0.3129, 0.25, 0.2371]], "relaxed_in": "r²SCAN", "starting_structure": "a calculated one from the Open Quantum Materials Database"}, "ground_state": {"method": "r²SCAN", "program": "our DFT code", "energy_above_hull_meV_per_atom": 0, "magnetic_order_without_4f_moments": "none"}, "notes_on_the_results": {"notes": ["The undoped crystal's own electrons and holes change the coefficient by 10 μV/K or more up to 10¹⁹ per cm³ at 300 K, up to 10¹⁹ at 600 K and up to 10²⁰ at 900 K, and the second set's often at heavier doping and lower temperature too. Those values, of which some even have their sign reversed, hang on the gap, and on giving electrons and holes the same relaxation time. r²SCAN usually makes a gap too narrow. In our DFT code and without spin–orbit coupling, HSE06 gives these bands a gap of 0.03 eV.", "The bands have a gap of 0.08 eV, against a gap or overlap of under 0.05 eV without spin–orbit coupling. A narrow gap or an overlap can change much with the method, and these results with it. The 4f electrons of Dy are held in the core. That leaves out their moments, which would scatter the carriers, and their levels, which may lie in the gap and trap them.", "Within 0.3 eV of their top, the valence bands have maxima at the zone-boundary point k = (0.5, 0, 0.5) (one valley, shared by 2 bands). Here k is in the reciprocal axes of the conventional cell. Valleys with a barrier of under 15 meV between them count as one.", "If the real crystal has a gap, even HSE06 may leave it too narrow or closed, since the structure was relaxed without one, which can move the bonds that set it.", "The undoped values hang on the gap, and the coefficient above all on the assumption that electrons and holes have the same relaxation time. At 300, 600 and 900 K the two sets disagree even in its sign, so the bands alone don't settle it.", "A null Seebeck coefficient at one doping is where the Fermi level would lie over 0.5 eV beyond the gap, which wasn't calculated.", "The values without an axis are for grains of all orientations side by side. It can conduct under 5% as well along a as it does at best, so the coefficient there is of little use, and a few carriers of the other sign can set it.", "The highest power factor is sought among the dopings of 10¹⁷ to 10²¹ per cm³ that give the coefficient the carriers' own sign, and leave the Fermi level within 0.5 eV of the gap. At 300, 600 and 900 K it is still rising at one of those limits. At 300, 600 and 900 K its coefficient is under 100 μV/K in size, so the carriers' own conduction of heat would leave a poor thermoelectric.", "The remaining notes are on the crystal's structure and ground state.", "Only estimates put some other structures of this formula higher, so one may still be lower. They rest on stored DFT results in VASP's r²SCAN, shifted by a fit to the scale of our DFT code's r²SCAN. Only the shift depends on structures that a learned potential relaxed.", "The ground state's bands, in r²SCAN, touch or overlap only slightly, and that functional can close a real gap."]}, "run_times": {"this_property": ["VASP, r²SCAN single point, 2 runs (12 atoms): 64 s (24 k-points, light settings) and 3.7 min (80 k-points) on 4 vCPUs.", "VASP, r²SCAN single point with band energies (12 atoms, 80 k-points, bands at 541 k-points): 15 min on 16 vCPUs (AMD EPYC).", "VASP, r²SCAN+SOC single point with band energies, 4 runs (12 atoms, 72 k-points): from 11 min (bands at 42 k-points) to 71 min (bands at 256 k-points) on 16 vCPUs (AMD EPYC), summing to 2.8 h.", "BoltzTraP2, band interpolation and Boltzmann transport (12 atoms, 9 bands, 632 irreducible k-points): 18 s on 4 vCPUs (Intel Xeon).", "BoltzTraP2, band interpolation and search for valleys (12 atoms, 9 bands, 632 irreducible k-points): 16 s on 4 vCPUs (Intel Xeon).", "Together these used 50 vCPU-hours."]}}